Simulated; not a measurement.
{"stack_from_the_bottom_up": "Mo(110) | about 21 O atoms per nm² | Mo(110)", "subject": "The electrical resistance and the adhesion of a join that holds foreign atoms, such as an etch, a precursor or the air leaves, as at the floor of a via in a chip's wiring.", "series": ["O between two crystals of Mo(110) (what changes is its amount)"], "method": {"structure": "Plane-wave PAW r²SCAN in our DFT code, at 0 K, with a smooth cutoff centred on 540 eV and no spin–orbit coupling. The slab has 96 atoms and 56 Å², with vacuum beyond it and a dipole correction. Its crystals share one plane lattice, at which each bulk was relaxed along the normal. Each lead's outer planes keep that bulk's spacing, and the upper ones move as one block. The rest was relaxed with 14 k-points in the plane and 0.2 eV of Gaussian smearing, without spin.", "search": "The learned potentials PET-MAD-XS and PET-MAD proposed forms, in 2,115 relaxations and short anneals. Those varied each crystal's translation and twin, the foreign atoms' places, and the number of each lead's atoms at its face (by whole formula units), which come from or go to its bulk. The first, independent searches ended 0.00, 0.14, 0.17 and 0.25 J/m² over PET-MAD's lowest, and others went on from their forms, so a lower one may well exist. r²SCAN relaxed 12 forms, and the lowest that kept both leads' crystals whole is given. The faces, their orientation and the repeat were chosen, and the foreign atoms were kept at the join and from forming a gas's molecules, so their loss wasn't tried.", "resistance": "Landauer transmission at zero bias between two semi-infinite perfect crystals, from plane-wave PAW DFT in our DFT code, in r²SCAN, PBEsol and LAK (the meta-GGA of Lebeda, Aschebrock and Kümmel), all on one structure. The junction's potential comes from a slab of 176 atoms, with about 15 Å or more of each crystal, k-points that span 38 Å or more, a Gaussian smearing of 0.1 eV and no search for lower electronic states. Each crystal's potential comes from a bulk run of its own. The plane waves fade out smoothly around 540 eV in r²SCAN, 510 eV in PBEsol and 570 eV in LAK. The conductance per area, G, is averaged over the electrons' energies at 300 K, with the atoms at rest, and is summed over 100 inequivalent k-points in r²SCAN, on a fixed mesh of 14×14. With G₁ and G₂ the perfect crystals' ballistic conductances, the specific resistance is 1/G − (1/G₁ + 1/G₂)/2, a formula that takes the arriving electrons' directions to be randomised. 1 fΩ m² is 10⁻¹⁵ Ω m².", "adhesion": "The work of separation is the least that was found for a cut at the join, with the foreign atoms free to take any place on either face, so a fast crack may need more. The leads' atoms only relax after each such move, though that can rebuild a face. None comes from or goes to the bulk on parting, so the faces keep any vacancies of the join. The potentials relaxed 1,058 partings, and r²SCAN their best 6. Those came from two independent searches, whose works differed by 0.10 J/m² (6.5%). They tried other places for the foreign atoms only in cuts that ran among them or within about a plane of the nearest, though then from any depth, and only relaxed the other cuts. Each half keeps the stack's plane lattice, and was shaken and relaxed by r²SCAN, with no other search for reconstructions. The energies are single points with 32 k-points and 0.15 eV of smearing, extrapolated to none, each with a search for lower electronic states, which tries other magnetic orders in r²SCAN only. PBEsol and RPBE use r²SCAN's structures, scaled evenly to their own mean volume of the two leads."}, "checks_and_errors": {"resistance": "This method missed its lab check. On sharp joins of 27 pairs of elemental metals, the main method differed from the resistances measured in cold, mostly sputtered multilayers by a factor of 1.8 on average, with 16 too high, and several off by over threefold. A magnet counted by a quarter of the sum of its two spins' resistances. Without the 4 pairs that mix most in those samples the mean factor was 1.6. Where two pairs' measurements differ by over 75%, it ordered them rightly 83% of the time. Through a layer of h-BN it was many orders of magnitude under the one measurement, whose transferred sheet may not have been in clean contact. We found no usable measurement for a conducting liner, a residue or a compound's join. As a second code, SIESTA with TBtrans repeated 88 of our smaller junctions in PBEsol, on the same structures and by the same formula. Of those, 53 had a liner or residue, and 81 were drawn at random. It gave no result on 2 more. It hadn't finished 2 more. Our DFT code's whole resistance differed from SIESTA's by a median 1.9%, and by at most 17%.", "adhesion": "Works of adhesion missed our lab check, on 12 similar pairs, nearly all with Cu. Clean cells at 0 K differed from the measurements, most of which were made hot, by 99% of their size on average (10 too high).", "our_tests_of_these_stacks": "In 12 stacks, longer leads with refined k-points moved the resistance by under 4%, but by 9% through graphene. In eight, denser k-points moved the work by under 1%. The structure is far less sure. Nearly tied forms have differed twofold in resistance. In ten such joins a repeat of 1.6 to 2 times the area, with nearly the same amount, changed the resistance by a median 11% and by up to 33%. It changed the work by a median 11% and by up to 43%, except that the weakest join's doubled. Those changes include any misses of the searches. In 12 drawn at random, a search of twice the effort from another seed ended over 0.01 J/m² lower twice and higher twice, by up to 0.09 J/m² (about 4% of a typical work). ", "limits": "A join with foreign atoms is in the lowest form that was found with the conductors' faces free to rearrange, and not as a process would leave it. Leads of one conductor are aligned or twinned, so their clean join has no ordinary grain boundary and little or no resistance, whereas two conductors' has its own. The repeat is too small for wide islands. Semilocal functionals can make an oxide or a halide conduct too well."}, "layers_in_r²SCAN": {"lower Mo": {"crystal": "bcc", "surface_cells": 8, "principal_strains_in_the_plane_percent": [0.0, 0.0], "strain_along_the_normal_percent": 0.0}, "O": {"atoms": {"O": 12}, "atoms_per_nm2": 21.4, "range_of_their_heights_A": 2.54}, "upper Mo": {"crystal": "bcc", "surface_cells": 8, "principal_strains_in_the_plane_percent": [0.0, 0.0], "strain_along_the_normal_percent": 0.0, "least_angle_between_its_closest_rows_and_those_of_the_crystal_below_deg": 0}, "the_conductor's_atoms_at_the_join_beyond_two_perfect_faces": 4}, "resistance": {"by_method": {"r²SCAN": {"specific_resistance_fOhm_m2": 3.35, "conductance_per_fOhm_m2": 0.2373, "perfect_crystal's_ballistic_conductance_per_fOhm_m2": 1.16, "percent_of_channels_reflected": 79.5, "change_in_the_resistance_on_every_other_k_point_percent": -1.0}, "PBEsol": {"specific_resistance_fOhm_m2": 3.05, "conductance_per_fOhm_m2": 0.2575, "perfect_crystal's_ballistic_conductance_per_fOhm_m2": 1.19, "percent_of_channels_reflected": 78.4, "change_in_the_resistance_on_every_other_k_point_percent": -0.5}, "LAK": {"specific_resistance_fOhm_m2": 3.59, "conductance_per_fOhm_m2": 0.2229, "perfect_crystal's_ballistic_conductance_per_fOhm_m2": 1.12, "percent_of_channels_reflected": 80.0, "change_in_the_resistance_on_every_other_k_point_percent": -2.2}}, "range_across_methods_as_percent_of_their_mean": 16.4, "what_it_adds_to_a_via_of_10_by_10_nm_in_r²SCAN_ohm": 33.5}, "adhesion": {"the weakest cut": {"work_of_separation_J_m2": {"r²SCAN": 1.58, "PBEsol": 1.49, "RPBE": 0.59}, "O_atoms_on_each_half": {"lower": 7, "upper": 5}, "outer_layers_of_each_relaxed_half_ending_at_its_face": {"lower": "8 Mo / 1 O / 5 Mo + 2 O / 4 O", "upper": "8 Mo / 7 Mo + 2 O / 3 O"}, "work_functions_of_the_parted_faces_in_r²SCAN_eV": {"lower half": 5.14, "upper half": 4.61}}}, "other_low_forms": [{"r²SCAN_energy_over_the_given_form_J_m2": 0.029, "r²SCAN_specific_resistance_fOhm_m2": 3.19}, {"r²SCAN_energy_over_the_given_form_J_m2": 0.139, "r²SCAN_specific_resistance_fOhm_m2": 3.82}], "bonds_and_charges_in_r²SCAN": {"O": {"its_atoms": {"O": {"atoms": 12, "mean_bader_charge_e": -1.14}}, "their_neighbours": {"O-O": {"shortest_A": 2.55}, "O-Mo": {"shortest_A": 2.0, "within_2.53_A": {"for_each_atom": 4.2, "mean_A": 2.12}}}, "the_leads'_atoms_within_its_range_of_heights": {"Mo": {"atoms": 4, "mean_bader_charge_e": 0.95}}, "the_leads'_atoms_that_it_touches_beyond_that_range": {"Mo": {"atoms": 15, "mean_bader_charge_e": 0.62}}}, "the leads' deeper relaxed planes": {"lower Mo": {"Mo": {"atoms": 16, "mean_bader_charge_e": 0.03}}, "upper Mo": {"Mo": {"atoms": 16, "mean_bader_charge_e": 0.03}}}, "net_bader_charge_e_per_nm2": {"O": -24.4}}, "notes": ["From the bottom up, the repeat's layers of atoms around the O are 8 Mo / 8 Mo / 5 O / 4 Mo / 7 O / 8 Mo / 8 Mo, with 2.3, 1.3, 1.0, 1.4, 1.3 and 2.2 Å between their mean heights. The plane there that the fewest bonds between the leads' atoms cross has 15% as many as in the lower crystal, counting a bond as fading from 2.81 to 3.14 Å.", "On parting, 2 Mo of the leads moved by over 1 Å (up to 3.5), and the work includes whatever that rebuilding gains."], "structure": {"about": "The relaxed slab. Its first 16 atoms and its next 16 are perfect crystal, which the lower and the upper lead continue.", "cell_A": [[7.7178, 0.0, 0.0], [2.5726, 7.2764, 0.0], [0.0, 0.0, 37.0]], "atoms_A": [["Mo", 5.145, 3.638, 8.728], ["Mo", 5.145, 6.367, 8.728], ["Mo", 2.573, 1.819, 8.728], ["Mo", 2.573, 4.548, 8.728], ["Mo", 0.0, 0.0, 8.728], ["Mo", 7.718, 2.729, 8.728], ["Mo", 7.718, 5.457, 8.728], ["Mo", 5.145, 0.91, 8.728], ["Mo", 6.432, 4.548, 6.5], ["Mo", 3.859, 0.0, 6.5], ["Mo", 3.859, 2.729, 6.5], ["Mo", 3.859, 5.457, 6.5], ["Mo", 1.286, 0.91, 6.5], ["Mo", 1.286, 3.638, 6.5], ["Mo", 9.004, 6.367, 6.5], ["Mo", 6.432, 1.819, 6.5], ["Mo", 6.873, 3.928, 27.138], ["Mo", 6.873, 1.199, 27.138], ["Mo", 9.445, 5.747, 27.138], ["Mo", 1.728, 3.019, 27.138], ["Mo", 1.728, 0.29, 27.138], ["Mo", 4.3, 4.838, 27.138], ["Mo", 4.3, 2.109, 27.138], ["Mo", 6.873, 6.657, 27.138], ["Mo", 8.159, 4.838, 29.366], ["Mo", 8.159, 2.109, 29.366], ["Mo", 3.014, 6.657, 29.366], ["Mo", 3.014, 3.928, 29.366], ["Mo", 3.014, 1.199, 29.366], ["Mo", 5.587, 5.747, 29.366], ["Mo", 5.587, 3.019, 29.366], ["Mo", 5.587, 0.29, 29.366], ["Mo", 1.322, 0.863, 15.522], ["Mo", 8.847, 3.783, 15.547], ["Mo", 8.992, 6.43, 15.383], ["Mo", 6.349, 2.018, 15.548], ["Mo", 6.335, 4.688, 15.468], ["Mo", 3.911, 0.086, 15.354], ["Mo", 3.808, 2.763, 15.381], ["Mo", 3.762, 5.436, 15.355], ["Mo", 2.544, 1.842, 13.191], ["Mo", 2.55, 4.539, 13.169], ["Mo", 7.704, 0.032, 13.192], ["Mo", 7.707, 2.744, 13.265], ["Mo", 7.708, 5.47, 13.187], ["Mo", 5.163, 0.926, 13.169], ["Mo", 5.136, 3.65, 13.185], ["Mo", 5.134, 6.385, 13.148], ["Mo", 3.863, 2.731, 10.958], ["Mo", 3.859, 5.46, 10.948], ["Mo", 1.28, 0.917, 10.95], ["Mo", 1.281, 3.64, 10.953], ["Mo", 9.001, 6.364, 10.956], ["Mo", 6.434, 1.823, 10.953], ["Mo", 6.443, 4.534, 10.955], ["Mo", 3.858, -0.001, 10.948], ["Mo", 3.111, 1.143, 20.435], ["Mo", 5.716, 5.561, 20.38], ["Mo", 5.62, 2.941, 20.465], ["Mo", 5.669, 0.194, 20.477], ["Mo", 8.218, 4.778, 20.464], ["Mo", 8.223, 2.012, 20.46], ["Mo", 3.03, 6.543, 20.434], ["Mo", 4.318, 2.084, 22.689], ["Mo", 6.88, 6.635, 22.662], ["Mo", 6.898, 3.891, 22.699], ["Mo", 6.875, 1.177, 22.685], ["Mo", 9.464, 5.722, 22.69], ["Mo", 1.749, 3.011, 22.684], ["Mo", 1.755, 0.253, 22.624], ["Mo", 4.32, 4.825, 22.659], ["Mo", 5.586, 3.024, 24.912], ["Mo", 5.588, 0.286, 24.921], ["Mo", 8.153, 4.838, 24.912], ["Mo", 8.169, 2.098, 24.931], ["Mo", 3.013, 6.655, 24.908], ["Mo", 3.019, 3.926, 24.922], ["Mo", 3.014, 1.2, 24.907], ["Mo", 5.582, 5.755, 24.906], ["O", 4.05, 2.675, 19.12], ["Mo", 7.378, 5.833, 17.65], ["Mo", 7.254, 3.384, 18.11], ["O", 5.52, 0.391, 16.682], ["O", 8.995, 6.17, 19.121], ["O", 2.937, 4.022, 16.681], ["O", 4.067, 5.439, 19.011], ["O", 1.414, 3.452, 19.216], ["Mo", 4.906, 4.086, 17.649], ["O", 8.092, 2.203, 16.731], ["O", 6.382, 7.076, 19.011], ["O", 2.931, 6.714, 16.707], ["O", 6.564, 1.637, 19.215], ["O", 1.434, 0.702, 19.188], ["Mo", 3.074, 3.813, 20.477], ["Mo", 4.819, 6.832, 17.592], ["O", 2.986, 1.295, 16.707]]}, "run_times": ["r²SCAN relaxation of a bulk crystal, in our DFT code (1 atoms): 4 s on 8 vCPUs (AMD EPYC).", "r²SCAN relaxation of the bulk crystals on their common plane lattice, in our DFT code (1 atoms): 11 s on 8 vCPUs (AMD EPYC).", "search for the stack's forms with the learned potentials PET-MAD-XS and PET-MAD, 7 runs (91 to 96 atoms): 926 to 2,534 s each on 16 vCPUs (AMD EPYC, Intel Xeon).", "r²SCAN relaxation of the stack, in our DFT code, 11 runs (90 to 98 atoms): 26 to 41 s each on one H200.", "r²SCAN single point of a strained bulk crystal, in our DFT code (1 atoms): 11 s on 8 vCPUs (AMD EPYC).", "r²SCAN relaxation of the stack, in our DFT code (95 atoms): 33 s on one H100.", "r²SCAN single point, in our DFT code, 5 runs (44 to 96 atoms): 28 to 57 s each on one H200.", "search for the weakest cut with the learned potentials PET-MAD-XS and PET-MAD, 2 runs (96 atoms): 264 to 311 s each on 16 vCPUs (AMD EPYC).", "r²SCAN relaxation of one of the parted halves, in our DFT code, 12 runs (44 to 52 atoms): 9 to 13 s each on one H200.", "PBEsol relaxation of a bulk crystal, in our DFT code (1 atoms): 7 s on 8 vCPUs (AMD EPYC).", "PBEsol single point, in our DFT code, 3 runs (44 to 96 atoms): 16 to 27 s each on one H200.", "RPBE relaxation of a bulk crystal, in our DFT code (1 atoms): 6 s on 8 vCPUs (AMD EPYC).", "RPBE single point, in our DFT code, 3 runs (44 to 96 atoms): 15 to 29 s each on one H200.", "r²SCAN transmission in our DFT code, 3 runs (176 atoms): 80 to 84 s each on one H200.", "PBEsol transmission in our DFT code (176 atoms): 81 s on one H100.", "LAK transmission in our DFT code (176 atoms): 95 s on one H200."]}